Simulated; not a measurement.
{"series": "Core levels after adsorption of NMe3 on bare silicides and aluminides", "what_changes": "the compound", "about": "These values are gathered from the members' own records, and the series may have further members that aren't given here. A pair of members is compared in the methods that have both. The methods disagree on it if two put it in opposite orders, each by more than any stated margin, and it's otherwise too close to tell if one is within that margin. Signs are counted likewise. A percentage is null where the mean size is within the margin. Agreement between methods doesn't show that they're right.", "quantities": [{"quantity": "N 1s binding energy from the Fermi level, in eV", "methods_and_checks": ["Plane-wave PAW DFT in VASP 6.6.1, as the difference of total energies with and without a core hole, corrected on a surface for the hole's periodic images. Each functional takes the same structure, which r²SCAN+rVV10 in our DFT code relaxed, mostly from a learned potential's proposal. Each element's binding energies are tied to one measured line, so the functionals' agreement on their size shows little, and it's their changes between members that test them. The runs have a frozen core, and on our test molecules r²SCAN's 2p shifts of Al, Si, P and S were on average 6 to 7% larger than all-electron PySCF's, by up to 0.6 eV, and some metals' were off by as large a share or more. A small shift whose initial- and final-state parts nearly cancel can be off by a larger one. A member with unlike atoms of an element gives the sort that its note names. Unless the quantity names an element, that atom can be of another element from one member to the next, as the one that binds comes first. Outside metals each face has its own zero, its vacuum level, so a change of binding energy between faces includes that of their potentials, and spectra wouldn't show it as it stands. Members can differ in their site and coverage, and their own records have the known errors."], "members": [{"member": "bare C54-TiSi₂(001)", "note": "1s of N in NMe3, bonded to 3 C, and to Ti of the surface; its sort is unchecked against measurements", "r²SCAN": 400.77, "RPBE": 400.74, "PBEsol": 400.82}, {"member": "bare CoSi₂(111), ending in a Si–Co–Si trilayer", "note": "1s of N in NMe3, bonded to 3 C, and to Si of the surface; its sort is unchecked against measurements", "r²SCAN": 400.59, "RPBE": 400.64, "PBEsol": 400.75}, {"member": "bare NiSi(010), in the setting Pnma, whose b is the shortest axis", "note": "1s of N in NMe3, bonded to 3 C, and to Si of the surface; its sort is unchecked against measurements", "r²SCAN": 401.12, "RPBE": 401.11, "PBEsol": 401.19}, {"member": "bare NiAl(110)", "note": "1s of N in NMe3, bonded to 3 C, and to Al of the surface; its own record has a doubt; its sort is unchecked against measurements. With a hole in every cell the work function is under 2 eV, so the species probably draws too many electrons.", "r²SCAN": 400.45, "RPBE": 400.48, "PBEsol": 400.56}, {"member": "bare RuAl(110)", "note": "1s of N in NMe3, bonded to 3 C, and to Ru of the surface; its sort is unchecked against measurements", "r²SCAN": 400.14, "RPBE": 400.19, "PBEsol": 400.29}], "agreement": {"margin": 0.1, "all methods": {"on_each_member's_sign": {"agree": 5, "disagree": 0}, "on_each_pair's_order": {"agree": 9, "disagree": 0, "too_close_to_tell": 1}}, "RPBE against r²SCAN": {"on_each_member's_sign": {"agree": 5, "disagree": 0}, "on_each_pair's_order": {"agree": 9, "disagree": 0, "too_close_to_tell": 1}, "mean_difference": 0.018, "mean_absolute_difference_as_percent_of_the_mean_size": 0.0, "mean_absolute_difference_in_changes_between_members_as_percent_of_their_mean_size": 9.6}, "PBEsol against r²SCAN": {"on_each_member's_sign": {"agree": 5, "disagree": 0}, "on_each_pair's_order": {"agree": 9, "disagree": 0, "too_close_to_tell": 1}, "mean_difference": 0.108, "mean_absolute_difference_as_percent_of_the_mean_size": 0.0, "mean_absolute_difference_in_changes_between_members_as_percent_of_their_mean_size": 13.2}}}, {"quantity": "shift from free NMe3's N bonded to 3 C, in eV", "methods_and_checks": ["Plane-wave PAW DFT in VASP 6.6.1, as the difference of total energies with and without a core hole, corrected on a surface for the hole's periodic images. Each functional takes the same structure, which r²SCAN+rVV10 in our DFT code relaxed, mostly from a learned potential's proposal. Each element's binding energies are tied to one measured line, so the functionals' agreement on their size shows little, and it's their changes between members that test them. The runs have a frozen core, and on our test molecules r²SCAN's 2p shifts of Al, Si, P and S were on average 6 to 7% larger than all-electron PySCF's, by up to 0.6 eV, and some metals' were off by as large a share or more. A small shift whose initial- and final-state parts nearly cancel can be off by a larger one. A member with unlike atoms of an element gives the sort that its note names. Unless the quantity names an element, that atom can be of another element from one member to the next, as the one that binds comes first. Outside metals each face has its own zero, its vacuum level, so a change of binding energy between faces includes that of their potentials, and spectra wouldn't show it as it stands. Members can differ in their site and coverage, and their own records have the known errors."], "members": [{"member": "bare C54-TiSi₂(001)", "note": "1s of N in NMe3, bonded to 3 C, and to Ti of the surface; counted from free NMe3's N bonded to 3 C; its sort is unchecked against measurements", "r²SCAN": -0.22, "RPBE": -0.34, "PBEsol": -0.25}, {"member": "bare CoSi₂(111), ending in a Si–Co–Si trilayer", "note": "1s of N in NMe3, bonded to 3 C, and to Si of the surface; counted from free NMe3's N bonded to 3 C; its sort is unchecked against measurements", "r²SCAN": 1.14, "RPBE": 0.96, "PBEsol": 1.03}, {"member": "bare NiSi(010), in the setting Pnma, whose b is the shortest axis", "note": "1s of N in NMe3, bonded to 3 C, and to Si of the surface; counted from free NMe3's N bonded to 3 C; its sort is unchecked against measurements", "r²SCAN": 1.09, "RPBE": 0.91, "PBEsol": 1.0}, {"member": "bare NiAl(110)", "note": "1s of N in NMe3, bonded to 3 C, and to Al of the surface; counted from free NMe3's N bonded to 3 C; its own record has a doubt; its sort is unchecked against measurements. With a hole in every cell the work function is under 2 eV, so the species probably draws too many electrons.", "r²SCAN": 0.53, "RPBE": 0.36, "PBEsol": 0.46}, {"member": "bare RuAl(110)", "note": "1s of N in NMe3, bonded to 3 C, and to Ru of the surface; counted from free NMe3's N bonded to 3 C; its sort is unchecked against measurements", "r²SCAN": 0.13, "RPBE": 0.03, "PBEsol": 0.17}], "agreement": {"margin": 0.1, "all methods": {"on_each_member's_sign": {"agree": 4, "disagree": 0, "too_close_to_tell": 1}, "on_each_pair's_order": {"agree": 9, "disagree": 0, "too_close_to_tell": 1}}, "RPBE against r²SCAN": {"on_each_member's_sign": {"agree": 4, "disagree": 0, "too_close_to_tell": 1}, "on_each_pair's_order": {"agree": 9, "disagree": 0, "too_close_to_tell": 1}, "mean_difference": -0.15, "mean_absolute_difference_as_percent_of_the_mean_size": 24.1, "mean_absolute_difference_in_changes_between_members_as_percent_of_their_mean_size": 6.0}, "PBEsol against r²SCAN": {"on_each_member's_sign": {"agree": 5, "disagree": 0}, "on_each_pair's_order": {"agree": 9, "disagree": 0, "too_close_to_tell": 1}, "mean_difference": -0.052, "mean_absolute_difference_as_percent_of_the_mean_size": 10.9, "mean_absolute_difference_in_changes_between_members_as_percent_of_their_mean_size": 9.8}}}, {"quantity": "C 1s binding energy from the Fermi level, in eV", "methods_and_checks": ["Plane-wave PAW DFT in VASP 6.6.1, as the difference of total energies with and without a core hole, corrected on a surface for the hole's periodic images. Each functional takes the same structure, which r²SCAN+rVV10 in our DFT code relaxed, mostly from a learned potential's proposal. Each element's binding energies are tied to one measured line, so the functionals' agreement on their size shows little, and it's their changes between members that test them. The runs have a frozen core, and on our test molecules r²SCAN's 2p shifts of Al, Si, P and S were on average 6 to 7% larger than all-electron PySCF's, by up to 0.6 eV, and some metals' were off by as large a share or more. A small shift whose initial- and final-state parts nearly cancel can be off by a larger one. A member with unlike atoms of an element gives the sort that its note names. Unless the quantity names an element, that atom can be of another element from one member to the next, as the one that binds comes first. Outside metals each face has its own zero, its vacuum level, so a change of binding energy between faces includes that of their potentials, and spectra wouldn't show it as it stands. Members can differ in their site and coverage, and their own records have the known errors."], "members": [{"member": "bare C54-TiSi₂(001)", "note": "1s of C in NMe3, bonded to 3 H and N; its sort is unchecked against measurements", "r²SCAN": 286.32, "RPBE": 286.27, "PBEsol": 286.2}, {"member": "bare CoSi₂(111), ending in a Si–Co–Si trilayer", "note": "1s of C in NMe3, bonded to 3 H and N; its sort is unchecked against measurements", "r²SCAN": 285.79, "RPBE": 285.82, "PBEsol": 285.78}, {"member": "bare NiSi(010), in the setting Pnma, whose b is the shortest axis", "note": "1s of C in NMe3, bonded to 3 H and N; its sort is unchecked against measurements", "r²SCAN": 286.3, "RPBE": 286.27, "PBEsol": 286.19}, {"member": "bare NiAl(110)", "note": "1s of C in NMe3, bonded to 3 H and N; its own record has a doubt; its sort is unchecked against measurements. With a hole in every cell the work function is under 2 eV, so the species probably draws too many electrons.", "r²SCAN": 286.01, "RPBE": 286.0, "PBEsol": 285.94}, {"member": "bare RuAl(110)", "note": "1s of C in NMe3, bonded to 3 H and N; its sort is unchecked against measurements", "r²SCAN": 285.75, "RPBE": 285.74, "PBEsol": 285.68}], "agreement": {"margin": 0.1, "all methods": {"on_each_member's_sign": {"agree": 5, "disagree": 0}, "on_each_pair's_order": {"agree": 8, "disagree": 0, "too_close_to_tell": 2}}, "RPBE against r²SCAN": {"on_each_member's_sign": {"agree": 5, "disagree": 0}, "on_each_pair's_order": {"agree": 8, "disagree": 0, "too_close_to_tell": 2}, "mean_difference": -0.014, "mean_absolute_difference_as_percent_of_the_mean_size": 0.0, "mean_absolute_difference_in_changes_between_members_as_percent_of_their_mean_size": 10.9}, "PBEsol against r²SCAN": {"on_each_member's_sign": {"agree": 5, "disagree": 0}, "on_each_pair's_order": {"agree": 8, "disagree": 0, "too_close_to_tell": 2}, "mean_difference": -0.076, "mean_absolute_difference_as_percent_of_the_mean_size": 0.0, "mean_absolute_difference_in_changes_between_members_as_percent_of_their_mean_size": 15.8}}}, {"quantity": "shift from free NMe3's C bonded to 3 H and N, in eV", "methods_and_checks": ["Plane-wave PAW DFT in VASP 6.6.1, as the difference of total energies with and without a core hole, corrected on a surface for the hole's periodic images. Each functional takes the same structure, which r²SCAN+rVV10 in our DFT code relaxed, mostly from a learned potential's proposal. Each element's binding energies are tied to one measured line, so the functionals' agreement on their size shows little, and it's their changes between members that test them. The runs have a frozen core, and on our test molecules r²SCAN's 2p shifts of Al, Si, P and S were on average 6 to 7% larger than all-electron PySCF's, by up to 0.6 eV, and some metals' were off by as large a share or more. A small shift whose initial- and final-state parts nearly cancel can be off by a larger one. A member with unlike atoms of an element gives the sort that its note names. Unless the quantity names an element, that atom can be of another element from one member to the next, as the one that binds comes first. Outside metals each face has its own zero, its vacuum level, so a change of binding energy between faces includes that of their potentials, and spectra wouldn't show it as it stands. Members can differ in their site and coverage, and their own records have the known errors."], "members": [{"member": "bare C54-TiSi₂(001)", "note": "1s of C in NMe3, bonded to 3 H and N; counted from free NMe3's C bonded to 3 H and N; its sort is unchecked against measurements", "r²SCAN": -1.19, "RPBE": -1.29, "PBEsol": -1.23}, {"member": "bare CoSi₂(111), ending in a Si–Co–Si trilayer", "note": "1s of C in NMe3, bonded to 3 H and N; counted from free NMe3's C bonded to 3 H and N; its sort is unchecked against measurements", "r²SCAN": -0.19, "RPBE": -0.34, "PBEsol": -0.3}, {"member": "bare NiSi(010), in the setting Pnma, whose b is the shortest axis", "note": "1s of C in NMe3, bonded to 3 H and N; counted from free NMe3's C bonded to 3 H and N; its sort is unchecked against measurements", "r²SCAN": -0.25, "RPBE": -0.41, "PBEsol": -0.36}, {"member": "bare NiAl(110)", "note": "1s of C in NMe3, bonded to 3 H and N; counted from free NMe3's C bonded to 3 H and N; its own record has a doubt; its sort is unchecked against measurements. With a hole in every cell the work function is under 2 eV, so the species probably draws too many electrons.", "r²SCAN": -0.44, "RPBE": -0.6, "PBEsol": -0.53}, {"member": "bare RuAl(110)", "note": "1s of C in NMe3, bonded to 3 H and N; counted from free NMe3's C bonded to 3 H and N; its sort is unchecked against measurements", "r²SCAN": -0.78, "RPBE": -0.9, "PBEsol": -0.8}], "agreement": {"margin": 0.1, "all methods": {"on_each_member's_sign": {"agree": 5, "disagree": 0}, "on_each_pair's_order": {"agree": 9, "disagree": 0, "too_close_to_tell": 1}}, "RPBE against r²SCAN": {"on_each_member's_sign": {"agree": 5, "disagree": 0}, "on_each_pair's_order": {"agree": 9, "disagree": 0, "too_close_to_tell": 1}, "mean_difference": -0.138, "mean_absolute_difference_as_percent_of_the_mean_size": 24.2, "mean_absolute_difference_in_changes_between_members_as_percent_of_their_mean_size": 6.3}, "PBEsol against r²SCAN": {"on_each_member's_sign": {"agree": 5, "disagree": 0}, "on_each_pair's_order": {"agree": 9, "disagree": 0, "too_close_to_tell": 1}, "mean_difference": -0.074, "mean_absolute_difference_as_percent_of_the_mean_size": 13.0, "mean_absolute_difference_in_changes_between_members_as_percent_of_their_mean_size": 9.9}}}, {"quantity": "shift from the substrate's own line, of a surface atom that the species has changed, in eV", "methods_and_checks": ["Plane-wave PAW DFT in VASP 6.6.1, as the difference of total energies with and without a core hole, corrected on a surface for the hole's periodic images. Each functional takes the same structure, which r²SCAN+rVV10 in our DFT code relaxed, mostly from a learned potential's proposal. Each element's binding energies are tied to one measured line, so the functionals' agreement on their size shows little, and it's their changes between members that test them. The runs have a frozen core, and on our test molecules r²SCAN's 2p shifts of Al, Si, P and S were on average 6 to 7% larger than all-electron PySCF's, by up to 0.6 eV, and some metals' were off by as large a share or more. A small shift whose initial- and final-state parts nearly cancel can be off by a larger one. A member with unlike atoms of an element gives the sort that its note names. Unless the quantity names an element, that atom can be of another element from one member to the next, as the one that binds comes first. Outside metals each face has its own zero, its vacuum level, so a change of binding energy between faces includes that of their potentials, and spectra wouldn't show it as it stands. Members can differ in their site and coverage, and their own records have the known errors."], "members": [{"member": "bare C54-TiSi₂(001)", "note": "2p3/2 of surface Ti bonded to 8 Si, and to N of the species; its sort is unchecked against measurements", "r²SCAN": 0.74, "RPBE": 0.68, "PBEsol": 0.69}, {"member": "bare CoSi₂(111), ending in a Si–Co–Si trilayer", "note": "2p3/2 of surface Si bonded to 3 Co, and to N of the species; its sort is unchecked against measurements", "r²SCAN": -0.03, "RPBE": -0.03, "PBEsol": -0.02}, {"member": "bare NiSi(010), in the setting Pnma, whose b is the shortest axis", "note": "2p3/2 of surface Si bonded to 4 Ni, and to N of the species; its sort is unchecked against measurements", "r²SCAN": 0.45, "RPBE": 0.41, "PBEsol": 0.41}, {"member": "bare NiAl(110)", "note": "2p3/2 of surface Al bonded to 6 Ni and 2 Al, and to N of the species; its sort is unchecked against measurements", "r²SCAN": 0.29, "RPBE": 0.3, "PBEsol": 0.3}, {"member": "bare RuAl(110)", "note": "3d5/2 of surface Ru bonded to 6 Al and 4 Ru, and to N of the species; its sort is unchecked against measurements", "r²SCAN": 0.19, "RPBE": 0.16, "PBEsol": 0.19}], "agreement": {"margin": 0.1, "all methods": {"on_each_member's_sign": {"agree": 4, "disagree": 0, "too_close_to_tell": 1}, "on_each_pair's_order": {"agree": 9, "disagree": 0, "too_close_to_tell": 1}}, "RPBE against r²SCAN": {"on_each_member's_sign": {"agree": 4, "disagree": 0, "too_close_to_tell": 1}, "on_each_pair's_order": {"agree": 9, "disagree": 0, "too_close_to_tell": 1}, "mean_difference": -0.024, "mean_absolute_difference_as_percent_of_the_mean_size": 8.2, "mean_absolute_difference_in_changes_between_members_as_percent_of_their_mean_size": 10.0}, "PBEsol against r²SCAN": {"on_each_member's_sign": {"agree": 4, "disagree": 0, "too_close_to_tell": 1}, "on_each_pair's_order": {"agree": 9, "disagree": 0, "too_close_to_tell": 1}, "mean_difference": -0.014, "mean_absolute_difference_as_percent_of_the_mean_size": 6.5, "mean_absolute_difference_in_changes_between_members_as_percent_of_their_mean_size": 9.4}}}]}